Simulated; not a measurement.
{"formula": "NiCoP2O7", "space_group": "C2", "property": "infrared spectrum", "method": {"name": "r²SCAN+U (U = 2.4 eV on Ni and 2.3 eV on Co), from the harmonic vibrations at Γ and the Born charges, with those charges from Berry phases, and with the electronic permittivity in HSE06", "program": "dft", "known_error": "In our tests of r²SCAN on 200 measured infrared and Raman lines of 41 crystals, half of the frequencies were within 1.6% and nine in ten within 7%, soft ones worst, but no intensity was compared with a measurement; none of those tests was on a magnet."}, "notes": ["In our tests HSE06's electronic permittivity was 5% below the measured one in MnO, and 7 to 25% below PBEsol+U's in four oxides.", "By symmetry, the optical modes are 14A + 16B, seen in both Raman and infrared spectra.", "Only a few kinds of bond are examined in naming a mode's motion, so it may also stretch others.", "The lines are at their harmonic, transverse frequencies. Stability away from Γ wasn't calculated. Intensities are areas, averaged over directions and for a mole of the formula as it's written. A relative one has the largest as 100. Brackets give the direction of the field that is absorbed. Only the main shares of the kinetic energy are given.", "The remaining notes are on the crystal's structure and ground state.", "In our tests on oxides, the gap in r²SCAN with a U missed measured ones by 0.5 eV on average, and was about as often too wide as too narrow.", "r²SCAN+U can choose the wrong magnetic order, or give one to a crystal that really has none."], "values": {"infrared_active_lines": 30, "strongest_line_cm-1": 1059, "its_intensity_km_per_mol": 2191, "total_intensity_km_per_mol": 8778, "highest_polar_longitudinal_frequency_cm-1": 1240, "lines": [{"frequency_cm-1": 103, "symmetry": "B (⊥ b)", "relative_intensity": 5, "raman_active": true, "kinetic_energy": "Co 76%"}, {"frequency_cm-1": 107, "symmetry": "A (∥ b)", "relative_intensity": 1, "raman_active": true, "kinetic_energy": "O 88%", "motion": "bends P₂O₇ groups"}, {"frequency_cm-1": 130, "symmetry": "B (⊥ b)", "relative_intensity": 0, "raman_active": true, "kinetic_energy": "O 87%", "motion": "bends P₂O₇ groups"}, {"frequency_cm-1": 168, "symmetry": "B (⊥ b)", "relative_intensity": 4, "raman_active": true, "kinetic_energy": "Co 48%, O 25%, Ni 17%"}, {"frequency_cm-1": 186, "symmetry": "B (⊥ b)", "relative_intensity": 8, "raman_active": true, "kinetic_energy": "Ni 69%, O 17%", "motion": "stretches Ni–O"}, {"frequency_cm-1": 201, "symmetry": "A (∥ b)", "relative_intensity": 0, "raman_active": true, "kinetic_energy": "Co 42%, O 26%, Ni 21%"}, {"frequency_cm-1": 214, "symmetry": "B (⊥ b)", "relative_intensity": 0, "raman_active": true, "kinetic_energy": "O 87%", "motion": "turns P₂O₇ groups"}, {"frequency_cm-1": 223, "symmetry": "A (∥ b)", "relative_intensity": 2, "raman_active": true, "kinetic_energy": "O 84%", "motion": "bends P₂O₇ groups"}, {"frequency_cm-1": 272, "symmetry": "B (⊥ b)", "relative_intensity": 17, "raman_active": true, "kinetic_energy": "Ni 39%, O 36%"}, {"frequency_cm-1": 299, "symmetry": "A (∥ b)", "relative_intensity": 0, "raman_active": true, "kinetic_energy": "O 60%, Co 15%", "motion": "turns P₂O₇ groups"}, {"frequency_cm-1": 326, "symmetry": "A (∥ b)", "relative_intensity": 12, "raman_active": true, "kinetic_energy": "O 48%, Ni 23%, Co 17%", "motion": "stretches Ni–O and Co–O"}, {"frequency_cm-1": 360, "symmetry": "B (⊥ b)", "relative_intensity": 0, "raman_active": true, "kinetic_energy": "O 66%, P 16%", "motion": "turns P₂O₇ groups"}, {"frequency_cm-1": 378, "symmetry": "B (⊥ b)", "relative_intensity": 0, "raman_active": true, "kinetic_energy": "O 95%", "motion": "bends P₂O₇ groups"}, {"frequency_cm-1": 398, "symmetry": "A (∥ b)", "relative_intensity": 0, "raman_active": true, "kinetic_energy": "O 90%", "motion": "bends P₂O₇ groups"}, {"frequency_cm-1": 414, "symmetry": "A (∥ b)", "relative_intensity": 0, "raman_active": true, "kinetic_energy": "O 88%", "motion": "bends P₂O₇ groups"}, {"frequency_cm-1": 421, "symmetry": "B (⊥ b)", "relative_intensity": 7, "raman_active": true, "kinetic_energy": "O 91%", "motion": "bends P₂O₇ groups"}, {"frequency_cm-1": 492, "symmetry": "A (∥ b)", "relative_intensity": 2, "raman_active": true, "kinetic_energy": "O 94%", "motion": "bends P₂O₇ groups"}, {"frequency_cm-1": 511, "symmetry": "B (⊥ b)", "relative_intensity": 29, "raman_active": true, "kinetic_energy": "O 61%, P 36%", "motion": "bends P₂O₇ groups"}, {"frequency_cm-1": 525, "symmetry": "B (⊥ b)", "relative_intensity": 24, "raman_active": true, "kinetic_energy": "O 72%, P 27%", "motion": "bends P₂O₇ groups"}, {"frequency_cm-1": 527, "symmetry": "A (∥ b)", "relative_intensity": 0, "raman_active": true, "kinetic_energy": "O 63%, P 35%", "motion": "bends P₂O₇ groups"}, {"frequency_cm-1": 565, "symmetry": "B (⊥ b)", "relative_intensity": 3, "raman_active": true, "kinetic_energy": "O 78%, P 22%", "motion": "bends P₂O₇ groups"}, {"frequency_cm-1": 575, "symmetry": "A (∥ b)", "relative_intensity": 12, "raman_active": true, "kinetic_energy": "O 84%, P 16%", "motion": "bends P₂O₇ groups"}, {"frequency_cm-1": 725, "symmetry": "A (∥ b)", "relative_intensity": 0, "raman_active": true, "kinetic_energy": "P 62%, O 38%", "motion": "stretches P–O symmetrically"}, {"frequency_cm-1": 938, "symmetry": "B (⊥ b)", "relative_intensity": 36, "raman_active": true, "kinetic_energy": "O 89%", "motion": "stretches P–O"}, {"frequency_cm-1": 1037, "symmetry": "A (∥ b)", "relative_intensity": 20, "raman_active": true, "kinetic_energy": "O 74%, P 26%", "motion": "stretches P–O"}, {"frequency_cm-1": 1059, "symmetry": "B (⊥ b)", "relative_intensity": 100, "raman_active": true, "kinetic_energy": "O 58%, P 42%", "motion": "stretches P–O antisymmetrically"}, {"frequency_cm-1": 1067, "symmetry": "A (∥ b)", "relative_intensity": 55, "raman_active": true, "kinetic_energy": "O 65%, P 35%", "motion": "stretches P–O"}, {"frequency_cm-1": 1083, "symmetry": "A (∥ b)", "relative_intensity": 14, "raman_active": true, "kinetic_energy": "O 60%, P 40%", "motion": "stretches P–O antisymmetrically"}, {"frequency_cm-1": 1103, "symmetry": "B (⊥ b)", "relative_intensity": 3, "raman_active": true, "kinetic_energy": "O 60%, P 40%", "motion": "stretches P–O antisymmetrically"}, {"frequency_cm-1": 1147, "symmetry": "B (⊥ b)", "relative_intensity": 46, "raman_active": true, "kinetic_energy": "O 90%", "motion": "stretches P–O antisymmetrically"}]}, "structure": {"cell": {"a": 6.482, "b": 8.319, "c": 4.476, "beta": 103.02}, "sites": [["Ni", "2a", 0, 0, 0], ["Co", "2a", 0, 0.3722, 0], ["P", "4c", 0.2176, 0.6813, 0.4059], ["O", "2b", 0, 0.6611, 0.5], ["O", "4c", 0.1223, 0.1854, 0.2865], ["O", "4c", 0.2175, 0.8362, 0.2264], ["O", "4c", 0.2354, 0.5313, 0.2165]], "relaxed_in": "r²SCAN+U (U = 2.4 eV on Ni and 2.3 eV on Co)", "starting_structure": "a calculated one from the Open Quantum Materials Database"}, "ground_state": {"method": "r²SCAN+U", "program": "dft", "energy_above_hull_meV_per_atom": 10, "magnetic_order": "antiferromagnetic"}, "notes_on_the_results": {"notes": ["The Born charges, as means over directions and each element's atoms, are 2.29 for Ni, 2.43 for Co, 4.03 for P and −1.82 for O. A line's dipole needn't follow from the mean Born charges, since their principal values run from −4.23 to −1.00 for O."]}, "run_times": {"this_property": ["r²SCAN+U finite-difference Γ-point phonons with their ground state (22 atoms, 40 k-points, spin-polarised): 26 min on 16 vCPUs (Intel Xeon).", "r²SCAN+U single point with Berry-phase polarisation, 34 runs (22 atoms, 60 k-points, spin-polarised): 11 to 70 s each on 16 vCPUs, summing to 17 min.", "HSE06 single point (22 atoms, 12 k-points, spin-polarised): 4.5 min on 16 vCPUs (AMD EPYC).", "HSE06 DFPT permittivity and Born charges with their ground state (22 atoms, 12 k-points, further k-points of its own for the field's response, spin-polarised): 4.2 min on 16 vCPUs (AMD EPYC).", "Together these used 14 vCPU-hours."]}}